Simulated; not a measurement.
{"formula": "Ag3(PO4)2", "space_group": "P1", "property": "relaxed structure and formation energy", "method": {"name": "r²SCAN", "program": "dft", "known_error": "On oxides and halides in our tests, it missed measured formation enthalpies by 0.07 eV per atom and volumes by 1% on average. Its competing phases and elements may have used any of our builds. Put on one zero, their energies agreed within 0.13 meV per atom in nine of ten, but about one magnetic run in fifty ended in another state."}, "notes": ["A learned potential took the relaxation's first steps, and DFT finished it. No distortion of lower symmetry was looked for, except any that an order of spins or orbitals brings, so the crystal may be unstable against one.", "The hull is built from a list of measured and predicted phases of these elements, in the same method. Most of those were relaxed by a learned potential and then loosely by DFT, which in a few left the potential's cell as it was.", "In our tests the cohesive energies of 22 transition metals missed by 0.4 eV per atom on average, and a compound carries its elements' errors in proportion.", "A label such as Ag1 counts that element's sites, in the structure's order.", "The formation energy is relative to fcc Ag, black P (measured enthalpies usually start from red P or else from white P, which lies higher) and O₂ molecules.", "Its gap is called direct or indirect in the zone of the magnetic cell, which is twice as large as the crystal's primitive cell and folds its bands.", "r²SCAN can choose the wrong magnetic order, or give one to a crystal that really has none."], "caution": "Some of these results are doubtful; see the notes after them.", "values": {"formation_energy_eV_per_atom": -1.298, "energy_above_hull_meV_per_atom": 92, "cohesive_energy_eV_per_atom": 4.23, "band_gap_eV": 0.17, "gap_is_direct": false, "least_direct_gap_eV": 0.36, "density_g_per_cm3": 4.5, "volume_Å3_per_atom": 14.56, "magnetic_order": "antiferromagnetic", "kind_of_order_is_decided_in_this_method": true, "net_moment_μB_per_formula_unit": 0.0, "dimensions_of_bonding": 3, "is_polar": true, "nearest_neighbours_Å": {"P–O": 1.49, "Ag–O": 2.1}, "neighbours": {"Ag1": "6 O (4 at 2.12 to 2.24 and 2 at 2.77 to 2.88 Å) [1 more O at 3.23 Å]", "Ag2 and Ag3": "5 O (4 at 2.10 to 2.30 and 1 at 2.66 to 2.77 Å) [more O from 3.08 Å]", "P1 and P2": "4 O at 1.49 to 1.63 Å", "O1, O2 and O7": "1 P at 1.55 to 1.57 Å and 2 Ag at 2.10 to 2.24 Å", "O3 and O6": "1 P at 1.52 to 1.53 Å and 2 Ag (1 at 2.19 to 2.21 and 1 at 2.77 to 2.88 Å)", "O4": "1 P at 1.63 Å and 3 Ag (1 at 2.21, 1 at 2.29 and 1 at 2.30 Å)", "O5": "1 P at 1.54 Å and 1 Ag at 2.12 Å (P–O–Ag 108°)", "O8": "1 P at 1.49 Å and 2 Ag at 2.66 and 2.77 Å"}, "shortest_distances_of_other_pairs_Å": {"Ag–P": 2.93, "Ag–Ag": 3.43}, "lowest_mixture_of_other_formulas": [{"formula": "Ag3P2O7", "space_group": "C2/c", "share_of_atoms": 0.923, "formation_energy_eV_per_atom": -1.503, "structure_is_from": "OQMD"}, {"formula": "O2", "space_group": "C2/m", "share_of_atoms": 0.077, "formation_energy_eV_per_atom": -0.028, "structure_is_from": "the Materials Project"}], "energy_above_that_mixture_meV_per_atom": 92}, "structure": {"cell": {"a": 5.703, "b": 5.78, "c": 5.816, "alpha": 85.1, "beta": 83.94, "gamma": 84.74}, "sites": [["Ag", "1a", 0, 0, 0], ["Ag", "1a", 0.2454, 0.4762, 0.2244], ["Ag", "1a", 0.5534, 0.7105, 0.6893], ["P", "1a", 0.0397, 0.5059, 0.7184], ["P", "1a", 0.4972, 0.9719, 0.1852], ["O", "1a", 0.1399, 0.3511, 0.9226], ["O", "1a", 0.2566, 0.5985, 0.5587], ["O", "1a", 0.3047, 0.1059, 0.3354], ["O", "1a", 0.3547, 0.8181, 0.0328], ["O", "1a", 0.6415, 0.1354, 0.0147], ["O", "1a", 0.6655, 0.8057, 0.3203], ["O", "1a", 0.8876, 0.7202, 0.818], ["O", "1a", 0.8943, 0.3818, 0.5773]], "relaxed_in": "r²SCAN", "before_relaxation": {"source": "a calculated one from the Materials Project", "space_group": "R3", "cell": {"a": 7.667, "c": 11.112}, "sites": [["Ag", "9b", 0.0056, 0.73, 0], ["P", "3a", 0, 0, 0.2303], ["P", "3a", 0, 0, 0.7746], ["O", "3a", 0, 0, 0.3643], ["O", "3a", 0, 0, 0.9214], ["O", "9b", 0.1594, 0.6958, 0.8475], ["O", "9b", 0.2058, 0.4479, 0.4014]]}}, "notes_on_the_results": {"notes": ["The crystal's relaxation began in space group R3 with 13 atoms in the primitive cell, and didn't keep that symmetry.", "Through its 6 O, Ag1 shares edges with 1 Ag and 2 P, and corners with 4 Ag (Ag–O–Ag 99 to 147°) and 2 P. Through its 5 O, Ag2 shares edges with 1 Ag and 1 P, and corners with 4 Ag (Ag–O–Ag 99 to 126°) and 3 P. Through its 5 O, Ag3 shares an edge with 1 P, and corners with 6 Ag (Ag–O–Ag 105 to 147°) and 3 P. Through its 4 O, each P shares edges with 2 Ag, and corners with 4 Ag.", "Another structure of this formula, one built by analogy with a form of Cr₃P₂O₈, in space group P2_1/c, lies 70 meV per atom below the crystal. That structure has a formation energy of −1.368 eV per atom and 13.2 Å³ per atom, and is listed with 26 atoms in its primitive cell. On its own mesh of k-points, that structure's gap is zero in r²SCAN (a full calculation may find another magnetic order, and a gap that differs by about 1 eV).", "Without a U, the gap in r²SCAN of a compound with moments on an open d shell can be several times too narrow."]}, "run_times": {"relaxation_and_ground_state": ["The learned potential PET-MAD, first guess at the structure, which DFT may not use (13 atoms): 22 s on 4 vCPUs (Intel Xeon).", "r²SCAN single point (13 atoms, 50 k-points, spin-polarised): 14 s on 4 vCPUs (Intel Xeon 6975P-C).", "r²SCAN single point (13 atoms, 648 k-points, spin-polarised): 36 s on 16 vCPUs (Intel Xeon).", "r²SCAN single point (13 atoms, 648 k-points, spin-polarised): 4 s on one H100 GPU.", "r²SCAN relaxation (13 atoms, 200 k-points, spin-polarised, 6 steps): 42 s on 16 vCPUs (Intel Xeon).", "r²SCAN single point (13 atoms, 162 k-points, light settings): 16 s on 4 vCPUs (AMD EPYC).", "r²SCAN single point, 9 runs (spin-polarised): from 11 s (13 atoms, 162 k-points, light settings) to 1.8 min (26 atoms, 324 k-points) on 16 vCPUs (AMD EPYC), summing to 5.9 min.", "r²SCAN relaxation (26 atoms, 128 k-points, spin-polarised, 9 steps): 2.9 min on 16 vCPUs (AMD EPYC).", "r²SCAN single point with band energies, 3 runs (26 atoms, 324 k-points, spin-polarised): from 80 s (bands at 30 k-points) to 2.8 min (bands at 192 k-points) on 16 vCPUs (AMD EPYC), summing to 6.1 min.", "Together these used 4.4 vCPU-hours and 4 s of an H100."]}}